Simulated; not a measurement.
{"formula": "MgTiO3", "space_group": "P-1", "property": "lattice thermal conductivity", "of": {"temperature_K": 600}, "method": {"name": "the phonons' Boltzmann equation with three-phonon, four-phonon and isotope scattering, and wave-like tunnelling between branches, on forces from r²SCAN", "program": "The DFT code, phono3py 4.13 and FourPhonon 1.3, with our own scripts for the force constants", "known_error": "In our test of r²SCAN near 300 K on 7 crystals with such strongly damped phonons, it was typically a factor of 1.4 from the measured value, and mostly too low."}, "notes": ["The crystal is taken as perfectly ordered, and any mixing of its elements on one kind of site, as in a solid solution, would usually lower the conductivity, and greatly if their masses differ widely.", "The conductivity is a mean over directions, for the perfect lattice as it is at 0 K, whether or not that survives to this temperature.", "The force constants were fitted to the forces in 142 randomly displaced supercells, with Born charges found by perturbation theory with r²SCAN.", "The strongest bonds set the cubic forces' share, which says little of a loosely held atom.", "The carriers' medians are weighted by the heat that each mode carries, and that of the free path needn't be the product of the other two. These medians follow whichever modes still carry the heat, so more scattering can raise them.", "The carriers' speed along a direction is only its part that way, and the figures that name no direction are of the mean.", "Branches are counted from the lowest at each wavevector.", "The phonons' mesh has 1,089 wavevectors, and a listed mode's share of the heat is that of all its equivalent wavevectors together. The modes nearest Γ also stand for the longer waves that the mesh misses, so their shares, and those of the lowest frequencies, depend on the mesh.", "Tunnelling between branches is in the conductivity, and is left out of the shares of the heat and of the medians.", "An element's sites are numbered in the order in which the structure lists them.", "Wavevectors q are in the reciprocal axes of the conventional cell.", "The remaining notes are on the crystal's structure and ground state.", "In a wide-gap oxide of Ti, V, Nb, Ta, Mo or W, the gap in r²SCAN is typically 0 to 15% below the measured edge of absorption, by our tests."], "caution": "Some of these results are doubtful; see the notes after them.", "values": {"conductivity_W_per_m_K": 6.1, "conductivity_by_axis_W_per_m_K": {"a": 8.2, "b": 7.2, "c": 4.6}, "principal_conductivities_W_per_m_K": [3.9, 4.9, 9.6], "isotopically_pure_conductivity_W_per_m_K": 6.2, "conductivity_in_100_nm_grains_W_per_m_K": 4.6, "conductivity_by_axis_within_one_100_nm_grain_W_per_m_K": {"a": 6.2, "b": 5.3, "c": 3.3}, "frequency_below_which_heat_is_carried_in_100_nm_grains_cm-1": {"50%": 92, "90%": 332}, "percent_of_heat_by_the_lowest_three_branches_in_100_nm_grains": 75, "lattice_thermal_diffusivity_mm2_per_s": 2.3, "isochoric_heat_capacity_MJ_per_m3_K": 2.65, "heat_carriers": {"median_free_path_nm": 21, "median_speed_km_per_s": 3.7, "median_lifetime_ps": 5.1, "percent_of_heat_capacity_that_carries_half_the_heat": 1.1}, "heat_carriers_along_the_best_direction": {"median_speed_km_per_s": 3.4, "median_lifetime_ps": 4.5, "percent_of_heat_capacity_that_carries_half_the_heat": 0.76}, "heat_carriers_along_the_worst_direction": {"median_speed_km_per_s": 2.1, "median_lifetime_ps": 5.1, "percent_of_heat_capacity_that_carries_half_the_heat": 0.74}, "frequency_below_which_heat_is_carried_cm-1": {"50%": 72, "90%": 256}, "percent_of_heat_by_frequency_cm-1": {"0 to 50": 32, "50 to 100": 34, "100 to 150": 15, "150 to 200": 6, "200 to 250": 3, "250 to 300": 2, "300 to 350": 2, "350 to 400": 1, "400 to 450": 1, "over 450": 5}, "percent_of_heat_by_branch": {"1": 27, "2": 29, "3": 25, "4": 3, "5": 2, "6": 2, "7 to 30": 12}, "modes_that_carry_the_most_heat": [{"branch": 3, "at": "q = (0, 1/11, 0)", "equivalent_wavevectors": 2, "frequency_cm-1": 45, "speed_km_per_s": 8.0, "lifetime_ps": 22, "percent_of_heat": 2.3}, {"branch": 2, "at": "q = (1/11, 0, 0)", "equivalent_wavevectors": 2, "frequency_cm-1": 21, "speed_km_per_s": 4.0, "lifetime_ps": 83, "percent_of_heat": 2.2}, {"branch": 3, "at": "q = (1/11, 0, 0)", "equivalent_wavevectors": 2, "frequency_cm-1": 47, "speed_km_per_s": 8.2, "lifetime_ps": 16, "percent_of_heat": 1.8}, {"branch": 1, "at": "q = (0, 1/11, 0)", "equivalent_wavevectors": 2, "frequency_cm-1": 20, "speed_km_per_s": 3.5, "lifetime_ps": 89, "percent_of_heat": 1.8}, {"branch": 1, "at": "q = (1/11, 1/11, 1/9)", "equivalent_wavevectors": 2, "frequency_cm-1": 33, "speed_km_per_s": 4.2, "lifetime_ps": 48, "percent_of_heat": 1.5}, {"branch": 3, "at": "q = (0, 1/11, 1/9)", "equivalent_wavevectors": 2, "frequency_cm-1": 46, "speed_km_per_s": 6.6, "lifetime_ps": 19, "percent_of_heat": 1.5}, {"branch": 2, "at": "q = (0, 1/11, 0)", "equivalent_wavevectors": 2, "frequency_cm-1": 24, "speed_km_per_s": 4.3, "lifetime_ps": 40, "percent_of_heat": 1.3}, {"branch": 2, "at": "q = (1/11, 1/11, 1/9)", "equivalent_wavevectors": 2, "frequency_cm-1": 35, "speed_km_per_s": 4.4, "lifetime_ps": 32, "percent_of_heat": 1.2}], "heat_capacity_weighted_anharmonic_linewidth_percent_of_frequency": 4.4, "cubic_forces_at_classical_thermal_displacements_percent_of_harmonic": 21, "four_phonon_percent_of_heat_carrying_phonons_scattering": 14, "tunnelling_percent_of_conductivity": 10}, "structure": {"cell": {"a": 5.421, "b": 5.466, "c": 5.714, "alpha": 64.89, "beta": 70.92, "gamma": 71.89}, "sites": [["Mg", "2i", 0.0772, 0.451, 0.2457], ["Ti", "2i", 0.4127, 0.7496, 0.5756], ["O", "2i", 0.1643, 0.6852, 0.8716], ["O", "2i", 0.267, 0.5415, 0.4539], ["O", "2i", 0.3466, 0.1049, 0.3417]], "relaxed_in": "r²SCAN", "starting_structure": "a calculated one from the Alexandria database"}, "ground_state": {"method": "r²SCAN", "program": "dft", "energy_above_hull_meV_per_atom": 134, "magnetic_order": "none"}, "notes_on_the_results": {"notes": ["The direction of the lowest principal value lies 34° from c.", "The conductivity would be 15% higher without four-phonon scattering, and 1% lower in the relaxation-time approximation.", "Our own correction for the longest sound waves, which phono3py's mesh samples poorly, gives 11% of the conductivity.", "The grains' walls are taken to scatter every phonon. The conductivity in grains includes 0.63 W/(m K) of tunnelling, which was calculated again with the walls' scattering added to the modes' widths. The values by axis within one grain include tunnelling.", "Tunnelling isn't calculated again for the mean values without four-phonon scattering and with one isotope of each element, but is held at 0.63 W/(m K).", "By the fitted force constants, the lowest optical mode at Γ is 143 cm⁻¹, with 50% of its kinetic energy on O (32% on O1 and 16% on O3), 35% on Ti and 15% on Mg; and the lowest mode of the waves that double the cell, at q = (0, 0, 1/2), is 39 cm⁻¹, with 43% of its kinetic energy on Ti, 40% on O (18% on O3 and 16% on O2) and 18% on Mg. Under 40 cm⁻¹ the fit can be off by tens of cm⁻¹, and can hide a weak instability. A mode can be low because its atoms are heavy, so these shares needn't show which atom is held most loosely.", "At 600 K its phonons are strongly damped. Heat then also shifts their frequencies, which is left out, and can change the value by a third or more.", "A separate calculation of its harmonic spectrum, by frozen waves, found no imaginary mode at its own wavevectors.", "The remaining notes are on the crystal's structure and ground state.", "The crystal lies 134 meV per atom above another structure of this formula, a measured one (COD 9003758) in space group R-3."]}, "run_times": {"this_property": ["Drawing of randomly displaced supercells: 1 s on 4 vCPUs (AMD EPYC).", "r²SCAN single point, 20 runs (50 atoms): from 5 s (2×2×2 k-mesh) to 15 s (9 k-points) on 16 vCPUs, summing to 3.5 min.", "r²SCAN single point, 126 runs: from 5 s (30 atoms, 6 k-points) to 46 s (40 atoms, 12 k-points) on 4 vCPUs, summing to 50 min.", "r²SCAN DFPT permittivity and Born charges with their ground state (10 atoms, 80 k-points, further k-points of its own for the field's response): 12 s on 16 vCPUs (Intel Xeon).", "phono3py and FourPhonon, phonon Boltzmann transport with three-phonon scattering and randomly sampled four-phonon processes, after a fit of force constants to given forces (10 atoms, 1,089 three-phonon q-points): 17 min on 16 vCPUs (AMD EPYC).", "Together these used 8.9 vCPU-hours."]}}